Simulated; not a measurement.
{"material": "Nb₃Ga₂ on O-terminated diamond(110)", "family": "contacts to diamond", "design": {"semiconductor": "diamond", "face": "(110)", "contact": "Nb3Ga2", "termination": "O"}, "name": "Nb₃Ga₂ on O-terminated diamond(110)", "semiconductor": "diamond", "semiconductor_face": "(110)", "contact": "Nb3Ga2", "contact_structure": "relaxed from COD 1523839", "contact_space_group": "P4/mbm", "spin": "none, so any magnetic order is left out", "terminating_element": "O", "segregated_element": null, "method": "Periodic cells of alternating semiconductor and contact, each with two interfaces and its own orientation of the contact, which takes the strain. The learned potential PET-MAD chose each cell's endings and arrangement. Our DFT code then relaxed all but the semiconductor's middle in r²SCAN (PAW, 480 eV). A barrier joins r²SCAN's Fermi level to the bulk's HSE06 band edges through the electrostatic potential in that middle, with spin–orbit coupling in the valence edge. It and the interface energy are means of the cell's two interfaces. The interface energy is against the bulk semiconductor and the strained contact, whose strain energy is the learned potential's, at the chemical potentials given, which are in the middle of any range that is left free, and against the pure element for any added atoms. That with no reservoir has each cell at the potentials that favour it least, of those that the two crystals allow. A relaxation has settled once its forces are under 0.12 eV/Å and the next step promises under 0.03 eV, or once they are under 0.35 eV/Å and two steps have gained under 0.03 eV.", "check_against_measurements": {"summary": "This method failed its comparison with measurements on such contacts. Against published hole barriers of 38 contacts on bare or terminated diamond, it was 0.62 eV off (root mean square), and 0.31 eV too high on average. The difference between two contacts or terminations was 0.66 eV off, which ties with the 0.67 eV of predicting none. Compounds and interface energies are unchecked. That comparison came before terminated faces were made to keep their order, and a rerun of most of those cases was no better. The calculated gap is 5.30 eV, against a measured 5.47 (as quoted by Baumann and Nemanich, Journal of Applied Physics 83, 2072, 1998). So these values are this method's, and aren't known to be a real contact's.", "properties": {}}, "notes": ["with one cell, the barrier is that of the arrangement found, and another search could give a different one", "the interface energy includes the added atoms' binding, against their own gas or crystal, so it can be negative", "every interface is clean and at 0 K; the search lets the outer 3 to 4 Å of each crystal mix, which for a reactive metal can take up most or all of the contact, as that may be only 11 Å thick", "the search is short and can miss the lowest arrangement, and the barriers have no image lowering or band bending", "the k-mesh is shifted to leave out the zone's centre, so states at a band's very edge aren't sampled; a negative barrier means that the Fermi level lies in the band, and its size is rough", "VASP supplied the band edges' small steps from the k-mesh to the true extrema, and the spin–orbit shift", "each face has one terminating atom for each of its outer atoms, and the search favoured arrangements that keep that layer on it under the contact"], "caution": "Some of these results are doubtful; see the notes after them.", "electron_barrier_eV": 3.21, "hole_barrier_eV": 2.08, "hse06_band_gap_eV": 5.3, "interface_energy_J_per_m2": -0.7, "interface_energy_with_no_reservoir_J_per_m2": -0.64, "values_are": "means over the cells", "cells_without_a_result": 0, "barrier_standard_error_eV": 0.52, "barrier_standard_error_is": "from the 0.52 eV by which such a contact's cells usually scatter", "chemical_potentials_against_the_elements_eV": {"C": 0.0, "Nb": -0.37, "Ga": -0.56}, "cells": [{"contact_face": "(101)", "contact_strains_percent": [3.1, -2.5], "area_angstrom2": 53.8, "formula": "C192Ga16Nb23O24", "electron_barrier_eV": 3.21, "hole_barrier_eV": 2.08, "interface_energy_J_per_m2": -0.7, "k_mesh": [4, 4, 1], "largest_force_eV_per_angstrom": 0.287, "relaxation_settled": true, "thickest_mixed_layer_angstrom": 0.0, "contact_atoms": 39, "contact_atoms_over_3.6_angstrom_from_the_semiconductors": 31, "structure_from_the_learned_potential": {"lattice_angstrom": [[0.0, 7.121, 0.0], [-7.553, 0.0, 0.0], [2.095, -1.165, 35.77]], "species": ["Nb", "Ga", "Nb", "Nb", "Ga", "Nb", "Ga", "O", "Nb", "Nb", "Ga", "O", "O", "O", "O", "O", "O", "O", "O", "O", "O", "O", "C", "C", "C", "C", "C", "C", "C", "C", "C", "C", "C", "C", "C", "C", "C", "C", "C", "C", "C", "C", "C", "C", "C", "C", "C", "C", "C", "C", "C", "C", "C", "C", "C", "C", "C", "C", "C", "C", "C", "C", "C", "C", "C", "C", "C", "C", "C", "C", "C", "C", "C", "C", "C", "C", "C", "C", "C", "C", "C", "C", "C", "C", "C", "C", "C", "C", "C", "C", "C", "C", "C", "C", "C", "C", "C", "C", "C", "C", "C", "C", "C", "C", "C", "C", "C", "C", "C", "C", "C", "C", "C", "C", "C", "C", "C", "C", "C", "C", "C", "C", "C", "C", "C", "C", "C", "C", "C", "C", "C", "C", "C", "C", "C", "C", "C", "C", "C", "C", "C", "C", "C", "C", "C", "C", "C", "C", "C", "C", "C", "C", "C", "C", "C", "C", "C", "C", "C", "C", "C", "C", "C", "C", "C", "C", "C", "C", "C", "C", "C", "C", "C", "C", "C", "C", "C", "C", "C", "C", "C", "C", "C", "C", "C", "C", "C", "C", "C", "C", "C", "C", "C", "C", "C", "C", "C", "C", "C", "C", "C", "C", "C", "C", "C", "C", "C", "C", "C", "C", "C", "C", "C", "C", "O", "O", "O", "O", "O", "O", "O", "O", "O", "O", "O", "Ga", "O", "Nb", "Nb", "Ga", "Nb", "Nb", "Ga", "Nb", "Ga", "Nb", "Ga", "Nb", "Nb", "Ga", "Nb", "Ga", "Nb", "Nb", "Ga", "Nb", "Ga", "Nb", "Nb", "Ga", "Nb", "Ga", "Nb", "Nb", "Ga"], "cartesian_positions_angstrom": [[-1.378, 3.755, -14.768], [-0.444, 6.376, -14.244], [-4.128, 2.472, -14.332], [-3.214, 6.107, -13.809], [-6.749, 2.628, -13.554], [-6.033, -0.038, -12.347], [-5.094, 4.558, -12.965], [-2.089, 6.986, -12.555], [-1.51, 1.745, -12.138], [-0.17, 4.765, -11.945], [-4.274, 1.985, -11.844], [-0.219, 2.886, -10.984], [-5.017, 6.402, -10.879], [-2.508, 2.831, -10.846], [-7.43, 6.541, -10.91], [-6.046, 1.428, -10.861], [-6.493, 4.527, -10.449], [-3.732, 4.539, -10.507], [-4.696, 3.427, -10.514], [-1.354, 0.882, -10.422], [-1.537, 4.894, -10.662], [-3.75, 0.935, -10.381], [-0.022, 2.587, -9.556], [-5.072, 6.154, -9.497], [-6.217, 1.855, -9.558], [-0.003, 6.228, -9.481], [-2.489, 2.581, -9.446], [-6.342, 5.318, -9.373], [-1.265, 1.708, -9.357], [-3.812, 5.354, -9.352], [-1.337, 5.459, -9.439], [-4.941, 2.686, -9.316], [-3.732, 1.728, -9.312], [-2.577, 6.188, -9.227], [-0.014, 3.57, -8.261], [-5.042, 0.01, -8.226], [-2.51, 3.574, -8.23], [-6.275, 0.901, -8.253], [-7.542, 0.028, -8.235], [-6.311, 4.437, -8.153], [-1.266, 4.454, -8.21], [-3.777, 4.443, -8.133], [-1.257, 0.87, -8.13], [-2.54, 0.003, -8.126], [-5.032, 3.576, -8.13], [-3.777, 0.875, -8.1], [-5.043, 6.23, -6.933], [-0.011, 2.666, -6.961], [-2.511, 2.665, -6.933], [0.01, 6.226, -6.947], [-6.296, 5.339, -6.915], [-6.298, 1.789, -6.957], [-1.256, 5.345, -6.932], [-1.256, 1.772, -6.908], [-3.778, 5.34, -6.898], [-5.041, 2.671, -6.895], [-3.782, 1.78, -6.887], [-2.522, 6.228, -6.874], [-2.519, 3.565, -5.671], [-6.298, 4.456, -5.656], [0.004, 3.562, -5.68], [-5.04, 7.126, -5.669], [-7.551, 7.121, -5.68], [-1.255, 4.448, -5.674], [-6.299, 0.892, -5.683], [-1.254, 0.893, -5.647], [-3.784, 4.45, -5.65], [-5.044, 3.561, -5.648], [-3.773, 0.891, -5.644], [-2.511, 7.122, -5.638], [-3.773, 5.34, -4.397], [-6.301, 5.343, -4.4], [-2.518, 2.671, -4.407], [-1.258, 1.784, -4.398], [-6.292, 1.783, -4.411], [-7.556, 6.233, -4.412], [-3.778, 1.779, -4.396], [0.002, 2.667, -4.412], [-1.256, 5.337, -4.406], [-5.038, 6.228, -4.406], [-5.035, 2.672, -4.398], [-2.513, 6.232, -4.394], [0.0, 0.0, -3.147], [-1.259, 4.451, -3.147], [0.0, 3.561, -3.147], [-1.259, 0.89, -3.147], [-5.036, 0.0, -3.147], [-6.294, 4.451, -3.147], [-5.036, 3.561, -3.147], [-6.294, 0.89, -3.147], [-2.518, 0.0, -3.147], [-3.777, 4.451, -3.147], [-2.518, 3.561, -3.147], [-3.777, 0.89, -3.147], [-6.294, 1.78, -1.888], [0.0, 6.231, -1.888], [-6.294, 5.341, -1.888], [0.0, 2.67, -1.888], [-3.777, 1.78, -1.888], [-5.036, 6.231, -1.888], [-3.777, 5.341, -1.888], [-5.036, 2.67, -1.888], [-1.259, 1.78, -1.888], [-2.518, 6.231, -1.888], [-1.259, 5.341, -1.888], [-2.518, 2.67, -1.888], [-5.036, 3.561, -0.629], [-6.294, 0.89, -0.629], [-5.036, 0.0, -0.629], [-6.294, 4.451, -0.629], [-2.518, 3.561, -0.629], [-3.777, 0.89, -0.629], [-2.518, 0.0, -0.629], [-3.777, 4.451, -0.629], [0.0, 3.561, -0.629], [-1.259, 0.89, -0.629], [0.0, 0.0, -0.629], [-1.259, 4.451, -0.629], [-3.777, 5.341, 0.629], [-5.036, 2.67, 0.629], [-3.777, 1.78, 0.629], [-5.036, 6.231, 0.629], [-1.259, 5.341, 0.629], [-2.518, 2.67, 0.629], [-1.259, 1.78, 0.629], [-2.518, 6.231, 0.629], [-6.294, 5.341, 0.629], [-7.553, 2.67, 0.629], [-6.294, 1.78, 0.629], [-7.553, 6.231, 0.629], [-2.518, 0.0, 1.888], [-3.777, 4.451, 1.888], [-2.518, 3.561, 1.888], [-3.777, 0.89, 1.888], [0.0, 0.0, 1.888], [-1.259, 4.451, 1.888], [0.0, 3.561, 1.888], [-1.259, 0.89, 1.888], [-5.036, 0.0, 1.888], [-6.294, 4.451, 1.888], [-5.036, 3.561, 1.888], [-6.294, 0.89, 1.888], [-1.259, 1.78, 3.147], [-2.518, 6.231, 3.147], [-1.259, 5.341, 3.147], [-2.518, 2.67, 3.147], [-6.294, 1.78, 3.147], [-7.553, 6.231, 3.147], [-6.294, 5.341, 3.147], [-7.553, 2.67, 3.147], [-3.777, 1.78, 3.147], [-5.036, 6.231, 3.147], [-3.777, 5.341, 3.147], [-5.036, 2.67, 3.147], [-3.777, 0.892, 4.406], [-2.517, 3.557, 4.405], [-1.253, 0.886, 4.395], [-6.292, 4.451, 4.408], [-5.036, 3.563, 4.409], [-1.255, 4.445, 4.392], [-5.028, -0.003, 4.41], [0.009, -0.002, 4.411], [-6.284, 0.883, 4.395], [-3.776, 4.446, 4.404], [-2.518, 7.126, 4.387], [-7.545, 3.559, 4.398], [-1.256, 5.334, 5.641], [-3.786, 1.782, 5.67], [-3.764, 5.338, 5.653], [-2.518, 2.658, 5.667], [-2.51, 6.237, 5.63], [-7.544, 2.672, 5.646], [-1.248, 1.778, 5.647], [-5.038, 2.673, 5.681], [-6.291, 5.337, 5.689], [-5.03, 6.219, 5.674], [-6.289, 1.777, 5.644], [-7.547, 6.228, 5.678], [-1.248, 4.453, 6.889], [0.005, 3.56, 6.896], [-3.786, 0.896, 6.932], [-1.258, 0.885, 6.89], [-3.777, 4.456, 6.911], [-2.525, 0.012, 6.866], [-2.518, 3.567, 6.925], [-5.041, 7.124, 6.937], [-6.285, 0.899, 6.907], [-5.025, 3.572, 6.957], [-7.54, 0.007, 6.942], [-6.291, 4.442, 6.962], [-1.254, 5.356, 8.102], [-0.006, 2.653, 8.129], [-1.263, 1.783, 8.127], [-3.774, 5.363, 8.125], [-2.491, 6.234, 8.121], [-3.772, 1.784, 8.21], [-6.273, 1.792, 8.155], [-2.525, 2.658, 8.227], [0.01, 6.226, 8.233], [-5.045, 6.198, 8.224], [-6.314, 5.332, 8.256], [-5.021, 2.666, 8.251], [-0.097, 3.547, 9.312], [-1.312, 4.498, 9.307], [-2.459, 0.05, 9.216], [-3.77, 4.519, 9.351], [-3.695, 0.781, 9.429], [-1.228, 0.883, 9.349], [-5.032, 0.01, 9.47], [-2.549, 3.645, 9.457], [-6.248, 0.917, 9.382], [-6.375, 4.379, 9.556], [-7.524, 0.084, 9.51], [-5.019, 3.638, 9.553], [-1.286, 5.304, 10.366], [-3.504, 1.356, 10.647], [-0.347, 2.805, 10.51], [-3.695, 5.348, 10.418], [-1.322, 1.708, 10.491], [-6.095, 1.714, 10.453], [-6.552, 4.812, 10.855], [-5.166, 6.812, 10.9], [-2.537, 3.405, 10.869], [-4.836, 3.351, 10.989], [-0.029, 6.96, 10.898], [-0.814, 4.254, 11.838], [-2.99, -0.699, 12.538], [-4.852, 1.461, 11.935], [-3.574, 4.508, 12.15], [-7.494, 1.674, 12.959], [-6.553, 6.252, 12.348], [-1.814, 7.233, 13.796], [-5.844, 3.6, 13.548], [-0.9, 3.776, 14.321], [-4.584, 6.967, 14.237], [-3.651, 2.478, 14.755], [-2.994, 5.111, 15.107], [-6.293, 1.477, 15.39], [-5.575, 4.927, 15.782], [-1.382, 1.631, 15.95], [-0.694, 6.086, 16.288], [-7.489, 3.479, 16.811], [-3.385, 7.254, 16.761], [-2.565, 3.731, 17.303], [-5.987, 6.999, 17.491], [-5.241, 2.532, 17.876], [-4.491, 5.187, 18.266], [-0.365, 1.326, 18.452], [-7.095, 4.934, 18.997], [-2.995, 1.583, 18.95], [-2.232, 6.1, 19.476], [-1.544, 3.433, 19.797], [-4.906, 7.253, 19.976], [-4.185, 3.588, 20.364], [-7.49, 7.076, 20.658]]}, "structure_relaxed_in_r2scan": {"lattice_angstrom": [[0.0, 7.121, 0.0], [-7.553, 0.0, 0.0], [2.186, -1.013, 35.765]], "species": ["Nb", "Ga", "Nb", "Nb", "Ga", "Nb", "Ga", "O", "Nb", "Nb", "Ga", "O", "O", "O", "O", "O", "O", "O", "O", "O", "O", "O", "C", "C", "C", "C", "C", "C", "C", "C", "C", "C", "C", "C", "C", "C", "C", "C", "C", "C", "C", "C", "C", "C", "C", "C", "C", "C", "C", "C", "C", "C", "C", "C", "C", "C", "C", "C", "C", "C", "C", "C", "C", "C", "C", "C", "C", "C", "C", "C", "C", "C", "C", "C", "C", "C", "C", "C", "C", "C", "C", "C", "C", "C", "C", "C", "C", "C", "C", "C", "C", "C", "C", "C", "C", "C", "C", "C", "C", "C", "C", "C", "C", "C", "C", "C", "C", "C", "C", "C", "C", "C", "C", "C", "C", "C", "C", "C", "C", "C", "C", "C", "C", "C", "C", "C", "C", "C", "C", "C", "C", "C", "C", "C", "C", "C", "C", "C", "C", "C", "C", "C", "C", "C", "C", "C", "C", "C", "C", "C", "C", "C", "C", "C", "C", "C", "C", "C", "C", "C", "C", "C", "C", "C", "C", "C", "C", "C", "C", "C", "C", "C", "C", "C", "C", "C", "C", "C", "C", "C", "C", "C", "C", "C", "C", "C", "C", "C", "C", "C", "C", "C", "C", "C", "C", "C", "C", "C", "C", "C", "C", "C", "C", "C", "C", "C", "C", "C", "C", "C", "C", "C", "C", "C", "O", "O", "O", "O", "O", "O", "O", "O", "O", "O", "O", "Ga", "O", "Nb", "Nb", "Ga", "Nb", "Nb", "Ga", "Nb", "Ga", "Nb", "Ga", "Nb", "Nb", "Ga", "Nb", "Ga", "Nb", "Nb", "Ga", "Nb", "Ga", "Nb", "Nb", "Ga", "Nb", "Ga", "Nb", "Nb", "Ga"], "cartesian_positions_angstrom": [[-1.412, 3.655, -14.754], [-0.408, 6.313, -14.32], [-4.145, 2.404, -14.346], [-3.134, 5.9, -13.772], [-6.75, 2.562, -13.544], [-6.033, -0.051, -12.301], [-5.173, 4.511, -12.992], [-1.815, 6.74, -12.619], [-1.444, 1.641, -12.205], [-0.252, 4.773, -11.965], [-4.171, 2.017, -11.836], [-0.208, 2.858, -11.073], [-4.985, 6.333, -10.896], [-2.511, 2.781, -10.925], [-7.441, 6.498, -10.929], [-6.026, 1.39, -10.843], [-6.549, 4.481, -10.438], [-3.679, 4.513, -10.475], [-4.726, 3.444, -10.513], [-1.357, 0.839, -10.425], [-1.532, 4.824, -10.593], [-3.758, 0.897, -10.37], [-0.024, 2.596, -9.58], [-5.057, 6.128, -9.525], [-6.225, 1.85, -9.568], [0.0, 6.211, -9.478], [-2.484, 2.572, -9.483], [-6.352, 5.3, -9.402], [-1.26, 1.705, -9.394], [-3.796, 5.327, -9.352], [-1.333, 5.444, -9.422], [-4.943, 2.687, -9.328], [-3.73, 1.725, -9.324], [-2.572, 6.199, -9.23], [-0.017, 3.56, -8.266], [-5.039, -0.002, -8.246], [-2.505, 3.565, -8.235], [-6.275, 0.895, -8.264], [-7.544, 0.028, -8.244], [-6.312, 4.433, -8.163], [-1.267, 4.452, -8.203], [-3.77, 4.436, -8.124], [-1.249, 0.877, -8.144], [-2.535, 0.011, -8.125], [-5.03, 3.569, -8.132], [-3.78, 0.876, -8.11], [-5.045, 6.223, -6.949], [-0.005, 2.663, -6.964], [-2.511, 2.658, -6.939], [0.009, 6.227, -6.95], [-6.301, 5.331, -6.926], [-6.294, 1.779, -6.964], [-1.254, 5.336, -6.93], [-1.252, 1.77, -6.918], [-3.774, 5.338, -6.898], [-5.04, 2.668, -6.898], [-3.783, 1.776, -6.891], [-2.515, 6.223, -6.879], [-2.514, 3.559, -5.676], [-6.295, 4.453, -5.663], [0.006, 3.559, -5.684], [-5.044, 7.12, -5.679], [-7.554, 7.12, -5.68], [-1.252, 4.445, -5.672], [-6.299, 0.89, -5.686], [-1.257, 0.891, -5.655], [-3.777, 4.448, -5.652], [-5.039, 3.559, -5.651], [-3.781, 0.887, -5.648], [-2.517, 7.12, -5.643], [-3.777, 5.34, -4.402], [-6.297, 5.339, -4.407], [-2.517, 2.669, -4.408], [-1.256, 1.781, -4.403], [-6.297, 1.779, -4.415], [-7.553, 6.229, -4.41], [-3.778, 1.777, -4.401], [0.0, 2.67, -4.414], [-1.256, 5.336, -4.41], [-5.039, 6.23, -4.41], [-5.038, 2.668, -4.401], [-2.515, 6.228, -4.395], [0.0, 0.0, -3.147], [-1.259, 4.451, -3.147], [0.0, 3.561, -3.147], [-1.259, 0.89, -3.147], [-5.036, 0.0, -3.147], [-6.294, 4.451, -3.147], [-5.036, 3.561, -3.147], [-6.294, 0.89, -3.147], [-2.518, 0.0, -3.147], [-3.777, 4.451, -3.147], [-2.518, 3.561, -3.147], [-3.777, 0.89, -3.147], [-6.294, 1.78, -1.888], [0.0, 6.231, -1.888], [-6.294, 5.341, -1.888], [0.0, 2.67, -1.888], [-3.777, 1.78, -1.888], [-5.036, 6.231, -1.888], [-3.777, 5.341, -1.888], [-5.036, 2.67, -1.888], [-1.259, 1.78, -1.888], [-2.518, 6.231, -1.888], [-1.259, 5.341, -1.888], [-2.518, 2.67, -1.888], [-5.036, 3.561, -0.629], [-6.294, 0.89, -0.629], [-5.036, 0.0, -0.629], [-6.294, 4.451, -0.629], [-2.518, 3.561, -0.629], [-3.777, 0.89, -0.629], [-2.518, 0.0, -0.629], [-3.777, 4.451, -0.629], [0.0, 3.561, -0.629], [-1.259, 0.89, -0.629], [0.0, 0.0, -0.629], [-1.259, 4.451, -0.629], [-3.777, 5.341, 0.629], [-5.036, 2.67, 0.629], [-3.777, 1.78, 0.629], [-5.036, 6.231, 0.629], [-1.259, 5.341, 0.629], [-2.518, 2.67, 0.629], [-1.259, 1.78, 0.629], [-2.518, 6.231, 0.629], [-6.294, 5.341, 0.629], [-7.553, 2.67, 0.629], [-6.294, 1.78, 0.629], [-7.553, 6.231, 0.629], [-2.518, 0.0, 1.888], [-3.777, 4.451, 1.888], [-2.518, 3.561, 1.888], [-3.777, 0.89, 1.888], [0.0, 0.0, 1.888], [-1.259, 4.451, 1.888], [0.0, 3.561, 1.888], [-1.259, 0.89, 1.888], [-5.036, 0.0, 1.888], [-6.294, 4.451, 1.888], [-5.036, 3.561, 1.888], [-6.294, 0.89, 1.888], [-1.259, 1.78, 3.147], [-2.518, 6.231, 3.147], [-1.259, 5.341, 3.147], [-2.518, 2.67, 3.147], [-6.294, 1.78, 3.147], [-7.553, 6.231, 3.147], [-6.294, 5.341, 3.147], [-7.553, 2.67, 3.147], [-3.777, 1.78, 3.147], [-5.036, 6.231, 3.147], [-3.777, 5.341, 3.147], [-5.036, 2.67, 3.147], [-3.78, 0.891, 4.406], [-2.521, 3.562, 4.409], [-1.257, 0.894, 4.404], [-6.294, 4.453, 4.415], [-5.039, 3.561, 4.414], [-1.261, 4.455, 4.401], [-5.037, -0.001, 4.41], [0.004, 0.002, 4.412], [-6.29, 0.891, 4.404], [-3.782, 4.45, 4.403], [-2.518, 7.125, 4.395], [-7.554, 3.563, 4.402], [-1.257, 5.342, 5.65], [-3.784, 1.782, 5.669], [-3.778, 5.341, 5.653], [-2.522, 2.669, 5.676], [-2.519, 6.234, 5.643], [-7.55, 2.673, 5.653], [-1.258, 1.784, 5.654], [-5.039, 2.672, 5.685], [-6.291, 5.34, 5.687], [-5.037, 6.23, 5.68], [-6.294, 1.78, 5.658], [-7.548, 6.231, 5.68], [-1.254, 4.453, 6.892], [0.001, 3.559, 6.902], [-3.78, 0.894, 6.929], [-1.262, 0.89, 6.897], [-3.784, 4.459, 6.914], [-2.521, 0.008, 6.879], [-2.526, 3.57, 6.94], [-5.043, 7.125, 6.949], [-6.288, 0.901, 6.921], [-5.033, 3.569, 6.966], [-7.544, 0.007, 6.95], [-6.299, 4.449, 6.964], [-1.258, 5.354, 8.111], [-0.007, 2.656, 8.134], [-1.269, 1.793, 8.123], [-3.788, 5.355, 8.138], [-2.502, 6.221, 8.125], [-3.774, 1.777, 8.203], [-6.278, 1.794, 8.162], [-2.536, 2.664, 8.237], [0.002, 6.23, 8.247], [-5.047, 6.204, 8.243], [-6.314, 5.334, 8.262], [-5.022, 2.67, 8.268], [-0.095, 3.539, 9.329], [-1.305, 4.504, 9.325], [-2.467, 0.032, 9.23], [-3.777, 4.524, 9.386], [-3.706, 0.786, 9.422], [-1.242, 0.903, 9.351], [-5.038, 0.016, 9.479], [-2.553, 3.658, 9.484], [-6.238, 0.927, 9.4], [-6.366, 4.38, 9.566], [-7.535, 0.101, 9.524], [-5.014, 3.633, 9.582], [-1.284, 5.329, 10.374], [-3.507, 1.399, 10.596], [-0.311, 2.785, 10.516], [-3.678, 5.382, 10.422], [-1.364, 1.721, 10.471], [-6.048, 1.744, 10.438], [-6.563, 4.836, 10.842], [-5.153, 6.848, 10.928], [-2.526, 3.444, 10.924], [-4.834, 3.37, 11.071], [-0.056, 7.014, 10.894], [-0.874, 4.208, 11.839], [-3.229, -0.518, 12.625], [-4.791, 1.452, 11.964], [-3.599, 4.582, 12.204], [-7.425, 1.71, 12.99], [-6.56, 6.274, 12.296], [-1.909, 7.445, 13.778], [-5.847, 3.658, 13.545], [-0.901, 3.814, 14.349], [-4.636, 7.032, 14.32], [-3.632, 2.567, 14.757], [-2.958, 5.204, 15.087], [-6.279, 1.578, 15.424], [-5.535, 4.955, 15.786], [-1.365, 1.704, 15.974], [-0.668, 6.169, 16.288], [-7.477, 3.554, 16.839], [-3.328, 7.282, 16.794], [-2.549, 3.829, 17.292], [-5.94, 7.07, 17.472], [-5.206, 2.603, 17.883], [-4.473, 5.257, 18.293], [-0.31, 1.378, 18.475], [-7.086, 5.046, 18.974], [-2.934, 1.654, 18.928], [-2.192, 6.16, 19.48], [-1.496, 3.504, 19.797], [-4.879, 7.374, 19.978], [-4.136, 3.629, 20.342], [-7.454, 7.125, 20.68]]}}], "notes_on_the_results": {"notes": ["in cell 1 some or most of the terminating atoms have left the carbon, so the face is no longer as it's named", "the search could add or remove atoms at the chemical potentials given, as if from a reservoir, and the interface energy includes what that gained; had the two crystals been their only source, with pure elements left over, the same cells would give −0.64 J/m², or less if those elements reacted in turn"]}, "run_times": ["structure search with the learned potential PET-MAD (255 atoms): 1,519 s on 16 vCPUs (AMD EPYC).", "r²SCAN relaxation in our DFT code (255 atoms): 429 s on 16 vCPUs (AMD EPYC).", "r²SCAN single point in our DFT code (255 atoms): 729 s on 16 vCPUs (AMD EPYC)."]}